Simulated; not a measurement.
{"formula": "Cr4AsP3", "space_group": "Pmm2", "property": "plasma frequency and Fermi velocity", "method": {"name": "r²SCAN", "program": "The DFT code and BoltzTraP2 26.3.1", "known_error": "In our tests on 28 metals, its plasma frequencies missed the measured ones by 13% in the median and were mostly too high, most of all in the magnets Fe and FeSn, at 1.7 and 2.6 times the measured."}, "notes": ["BoltzTraP2 interpolated the bands from 402 irreducible k-points. The sums over the Fermi surface are at 300 K, without spin–orbit coupling. The plasma frequency is Drude's, unscreened. All electrons are taken to have one mean free path λ, which isn't calculated. Correlations that make electrons heavier are left out.", "These are the figures of the magnetic order that is given, and can change much with that order.", "The remaining notes are on the crystal's structure and ground state.", "r²SCAN puts the magnetic metals Cr, Fe and Co too low in energy beside many of their compounds, so one that has been made can seem unstable, most of all where that element is among its competing phases.", "r²SCAN can give a metal moments that are too large, or that the real one lacks, and can choose the wrong order.", "r²SCAN's large moments on Cr made several metals' volumes over 5% too large in our tests."], "structure": {"cell": {"a": 3.556, "b": 5.769, "c": 5.86}, "sites": [["Cr", "2g", 0, 0.2592, 0], ["Cr", "2h", 0.5, 0.2614, 0.4813], ["As", "1a", 0, 0, 0.6534], ["P", "1b", 0, 0.5, 0.3388], ["P", "1c", 0.5, 0, 0.1552], ["P", "1d", 0.5, 0.5, 0.8357]], "relaxed_in": "r²SCAN", "starting_structure": "a calculated one from the Open Quantum Materials Database"}, "values": {"plasma_frequency_eV": 2.45, "rms_fermi_velocity_1e5_m_per_s": 3.13, "resistivity_times_mean_free_path_1e-16_ohm_m2": 28.4, "lowest_plasma_frequency_eV": 1.84, "highest_plasma_frequency_eV": 2.99, "resistivity_times_mean_free_path_along_best_axis_1e-16_ohm_m2": 19.8, "resistivity_times_mean_free_path_along_worst_axis_1e-16_ohm_m2": 49.5}, "ground_state": {"method": "r²SCAN", "program": "dft", "energy_above_hull_meV_per_atom": 17, "magnetic_order": "antiferromagnetic"}, "notes_on_the_results": {"notes": ["The plasma frequency is 2.99 eV along b, 2.38 along a and 1.84 along c, with a root mean square of 2.45. On their own k-mesh, these sums have 0.35 states per eV and atom at the Fermi level.", "The resistivity times λ is 19.8 × 10⁻¹⁶ Ω m² along b, 28.6 along a and 49.5 along c, with a harmonic mean of 28.4."]}, "run_times": {"this_property": ["r²SCAN single point with band energies, 5 runs (16 atoms, 360 k-points, spin-polarised): from 25 s (bands at 66 k-points) to 2.2 min (bands at 320 k-points) on 16 vCPUs (AMD EPYC), summing to 5.8 min.", "BoltzTraP2, band interpolation and Boltzmann transport, 3 runs (16 atoms): from 3 s (10 bands, 66 irreducible k-points) to 4 s (12 bands, 402 irreducible k-points) on 4 vCPUs (AMD EPYC), summing to 10 s.", "Together these used 93 vCPU-minutes."]}}